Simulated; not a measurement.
{"formula": "Na3Rh2PuS6", "space_group": "C2/m", "property": "effective masses", "method": {"name": "r²SCAN without spin–orbit coupling or phonons, as the bare bands' conductivity masses, averaged over each edge's carriers at 300 K", "program": "The DFT code and BoltzTraP2 26.3.1"}, "notes": ["A carrier's mass is the harmonic mean over directions.", "The distance to the next band is the least at one k-point, among the states within 0.1 eV of the edge.", "The masses are averaged over magnetic domains.", "The moments are held in their order, which a real crystal may have lost at 300 K. Another order, even of nearly the same energy, can halve or double a heavy mass.", "In reality an actinide's 5f bands are much changed by spin–orbit coupling and by correlation, which are left out, so the figures for any edge that is made of them are only a rough guide.", "The remaining notes are on the crystal's structure and ground state.", "A partly filled 5f shell has several states in r²SCAN, and a calculation can end in one that is up to 0.1 eV per atom above the lowest, with another gap and another ranking of the magnetic orders.", "r²SCAN puts the filled 5f levels of plutonium too high and the empty ones too low, so the real gap may be much wider than r²SCAN's.", "With spin–orbit coupling a gap in r²SCAN is usually too narrow, so it needn't be nearer the real one than the gap without.", "r²SCAN can choose the wrong magnetic order, or give one to a crystal that really has none."], "caution": "Some of these results are doubtful; see the notes after them.", "values": {"electron_mass_mₑ": 1.4, "electron_masses_by_direction_mₑ": {"at 4° from [101]": 1.1, "along b": 1.3, "at 11° from [10−1]": 2.1}, "electron_density_of_states_mass_mₑ": 2.1, "effective_density_of_conduction_states_at_300_K_per_cm3": 7.4e+19, "distance_to_the_next_conduction_band_of_its_spin_eV": 0.15, "hole_mass_mₑ": 4.2, "hole_masses_by_direction_mₑ": {"along b": 2.6, "along a": 3.2, "normal to the ab plane": 46}, "hole_density_of_states_mass_mₑ": 5.6, "effective_density_of_valence_states_at_300_K_per_cm3": 3.3e+20, "distance_to_the_next_valence_band_of_its_spin_eV": 0.36}, "structure": {"cell": {"a": 6.292, "b": 10.902, "c": 7.04, "beta": 107.7}, "sites": [["Na", "2a", 0, 0, 0], ["Na", "4g", 0, 0.3412, 0], ["Rh", "4h", 0, 0.167, 0.5], ["Pu", "2d", 0, 0.5, 0.5], ["S", "4i", 0.2011, 0, 0.7096], ["S", "8j", 0.244, 0.1854, 0.2908]], "relaxed_in": "r²SCAN", "starting_structure": "a calculated one from the Alexandria database"}, "ground_state": {"method": "r²SCAN", "program": "dft", "energy_above_hull_meV_per_atom": 43, "magnetic_order": "antiferromagnetic"}, "notes_on_the_results": {"notes": ["Spin–orbit coupling, which is left out, takes much of r²SCAN's gap, so the real masses may be far from these, and even several times lighter.", "The gap of these bands, 0.23 eV, is well under HSE06's, 1.65, so their edges may be other states than the real ones, or have other shapes.", "The magnetic cell is twice as large as the crystal's primitive cell. That folds the bands, so the next band can be the same one, brought from another wavevector.", "The remaining notes are on the crystal's structure and ground state.", "The ground state's moments on plutonium are the spins alone, without the orbital moments that spin–orbit coupling brings. The real moments on plutonium, and their order, may be quite different, or they may vanish."], "on_the_method": {"known_error": "We have no test on magnets or on bands as narrow as its holes', whose masses depend strongly on the functional, and whose real carriers often hop as small polarons."}}, "run_times": {"this_property": ["r²SCAN single point with band energies, 6 runs (24 atoms, 224 k-points, spin-polarised): from 2.2 min (bands at 2 k-points) to 7.1 min (bands at 320 k-points) on 16 vCPUs, summing to 29 min.", "BoltzTraP2, band interpolation and Boltzmann transport (24 atoms, 16 bands, 575 irreducible k-points): 9 s on 4 vCPUs (Intel Xeon).", "Together these used 7.8 vCPU-hours."]}}